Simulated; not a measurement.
{"formula": "Zr11Ir4Zn9", "space_group": "Cmmm", "property": "Bader charges", "method": {"name": "r²SCAN, with Bader's analysis of the density", "program": "our DFT code", "known_error": "In our tests on over 100 crystals, our DFT code's and VASP's mean charges of an element differed by 0.01 e in the median, and by about 0.3 e at most, in perchlorates, where our DFT code's match a calculation with all the electrons."}, "notes": ["Sites are numbered by element in the order of the structure's list, and are given only where an element's atoms differ by 0.05 e or more.", "A Bader charge is not an oxidation state: in a salt it's usually smaller, and in an alloy it also counts how the atoms share the space.", "Our own script averages the atoms' charges, and gives any maximum of the density on a bond between two like atoms of a non-metal or metalloid to those atoms.", "Electrons between the atoms, as in an electride, count as an atom's unless the density has a maximum there.", "The values leave out spin–orbit coupling.", "The remaining notes are on the crystal's structure and ground state.", "r²SCAN can give a metal moments that are too large, or that the real one lacks, and can choose the wrong order."], "caution": "The crystal's structure or ground state is in some doubt; see the notes after the results.", "structure": {"cell": {"a": 13.289, "b": 20.148, "c": 3.321}, "sites": [["Zr", "2a", 0, 0, 0], ["Zr", "4g", 0.2961, 0, 0], ["Zr", "4i", 0, 0.1644, 0], ["Zr", "4i", 0, 0.3668, 0], ["Zr", "8p", 0.2329, 0.1723, 0], ["Ir", "8q", 0.156, 0.3979, 0.5], ["Zn", "2c", 0.5, 0, 0.5], ["Zn", "8q", 0.1043, 0.2636, 0.5], ["Zn", "8q", 0.1386, 0.0705, 0.5]], "relaxed_in": "r²SCAN", "starting_structure": "a calculated one from the Alexandria database"}, "values": {"mean_charges_e": {"Zr": 1.34, "Ir": -1.99, "Zn": -0.76}, "charges_of_unlike_sites_e": {"Zr1": 1.14, "Zr2": 1.64, "Zr3": 0.94, "Zr4": 1.63, "Zr5": 1.3, "Zn1": -0.18, "Zn2": -0.84, "Zn3": -0.82}, "mean_basin_volumes_Å3": {"Zr": 15.8, "Ir": 23.9, "Zn": 19.5}}, "ground_state": {"method": "r²SCAN", "program": "our DFT code", "energy_above_hull_meV_per_atom": 50, "magnetic_order": "ferromagnetic", "kind_of_order_is_decided_in_this_method": false}, "notes_on_the_results": {"notes": ["The remaining notes are on the crystal's structure and ground state.", "The magnetic order is undecided, since the lowest states are too close to rank with confidence."]}, "run_times": {"this_property": ["Our DFT code, r²SCAN single point with Bader charges (24 atoms, 208 k-points, spin-polarised): 3.3 min on 16 vCPUs (Intel Xeon)."]}}